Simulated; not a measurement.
{"formula": "Ba2NdRuO6", "space_group": "C2/m", "property": "Mössbauer parameters", "of": {"nucleus": "99Ru"}, "method": {"name": "r²SCAN", "program": "our DFT code", "known_error": "In our tests its isomer shifts missed 11 measured ones by 0.06 mm/s on average, of a range of 1.9."}, "notes": ["The parameters are for atoms at rest. Velocities are for the γ ray of 89.4 keV. The coupling is eQVzz, for the excited level's tabulated quadrupole moment Q of +231 mb (Stone, IAEA, INDC(NDS)-0833, 2021).", "The hyperfine field rests on the calculated magnetic order, leaves out its orbital and dipolar parts, which can be as large, and isn't given as a value. In our tests on two oxides, with parallel spins, it was 0.9 and 2.9 times the measured one.", "The isomer shift is against Ru metal, from the density at the nucleus by a straight line that is fitted to the measured shifts of 11 sites. Four of those are complex ions, which we calculated in salts of our own choice. We haven't compared this nucleus's calculated couplings with measured ones. Any hyperfine field from the 4f moments of Nd is left out.", "The gradients are those of the magnetic state, whose order, uneven filling of the orbitals or slight distortion can give a site a gradient or an asymmetry that the structure's symmetry forbids.", "The gradient at Ru depends on how its open d shell is filled, which spin–orbit coupling, left out here, can change. In our tests on four salts of Fe with nearly degenerate d orbitals, the splittings were mostly 1.6 to 3 times too large.", "The remaining notes are on the crystal's structure and ground state.", "Nd is calculated as trivalent, with its 4f electrons held in the core, so their moment and levels are left out. Its PAW file is pslibrary's, regenerated with an added f projector that was set by agreement with VASP.", "r²SCAN can choose the wrong magnetic order, or give one to a crystal that really has none."], "caution": "The crystal's structure or ground state is in some doubt; see the notes after the results.", "structure": {"cell": {"a": 10.4, "b": 5.999, "c": 6.043, "beta": 125.31}, "sites": [["Ba", "4i", 0.2487, 0, 0.7468], ["Nd", "2a", 0, 0, 0], ["Ru", "2d", 0, 0.5, 0.5], ["O", "4i", 0.2716, 0, 0.228], ["O", "8j", 0.0227, 0.2699, 0.2951]], "relaxed_in": "r²SCAN", "starting_structure": "a calculated one from the Materials Project"}, "values": {"sites": {"Ru": {"isomer_shift_mm_per_s": 0.09, "quadrupole_coupling_mm_per_s": 0.02, "Vzz_1e21_V_per_m2": 0.26, "asymmetry": 0.12, "Vzz_axis": "along b", "contact_hyperfine_field_T": null}}}, "ground_state": {"method": "r²SCAN", "program": "our DFT code", "energy_above_hull_meV_per_atom": 0, "magnetic_order_without_4f_moments": "antiferromagnetic"}, "notes_on_the_results": {"notes": ["At Ru the calculation gives a contact hyperfine field of size 50.0 T.", "By Löwdin's projections, Ru's d orbitals hold 5.92 electrons, and dxy + dx²−y² − (dxz + dyz)/2 − dz² is 0.00, with z along the axis of Vzz. These counts move charge from anions to cations, so they compare only between sites with like neighbours, and to about 0.03 electron. A positive imbalance makes Vzz more positive, but uneven p orbitals, which aren't counted, often outweigh it.", "The remaining notes are on the crystal's structure and ground state.", "Without a U, the gap in r²SCAN of a compound with moments on an open d shell can be several times too narrow.", "The ground state leaves out spin–orbit coupling, which is strong on Ru, and can change or remove the moments, and with them the order and any gap."]}, "run_times": {"this_property": ["Our DFT code, r²SCAN single point with electric field gradients (20 atoms, 120 k-points, spin-polarised): 28 s on 16 vCPUs (AMD EPYC).", "Our DFT code, r²SCAN single point (20 atoms, 120 k-points, spin-polarised): 53 s on 16 vCPUs (AMD EPYC).", "Together these used 22 vCPU-minutes."]}}